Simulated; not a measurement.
{"formula": "Rb2InNpBr6", "space_group": "P2_1/c", "property": "refractive index and optical absorption", "method": {"name": "r²SCAN+rVV10 by independent particles, moved to HSE06's gap, without excitons, local fields, phonons or spin–orbit coupling", "program": "dft", "known_error": "We have no test on magnets, and in our tests on 54 other crystals with direct gaps over 1.2 eV, it missed the refractive index measured below the gap by 3% on average."}, "notes": ["In a magnet one shift for all transitions is crude, and those within an ion's own shell, which colour many such crystals, are missing. With Np, spin–orbit coupling could lower the edge by anything from almost nothing to about 1.2 eV, and no value from this spectrum is corrected for that. If p, d or f levels of Np form a band edge, spin–orbit coupling mixes them, which can brighten a weak or forbidden transition, though not one that parity forbids, and can shrink the spread between polarisations. r²SCAN+rVV10 misplaces the f levels of Np, so the transitions from or to them are unreliable.", "Spin–orbit coupling, which is left out, splits a partly filled f shell, and may change the gap and this spectrum markedly.", "The onsets share the error of HSE06's gap. We have no test on such magnets, and in our tests on four magnetic dioxides of actinides HSE06 missed the measured gap by 0.3 eV on average.", "Coordinates of k are in the reciprocal axes of the conventional cell.", "The remaining notes are on the crystal's structure and ground state.", "A partly filled 5f shell has several states in r²SCAN, and a calculation can end in one that is up to 0.1 eV per atom above the lowest, with another gap and another ranking of the magnetic orders.", "The ground state's moments on neptunium are the spins alone, without the orbital moments that spin–orbit coupling brings. The real moments on neptunium, and their order, may be quite different, or they may vanish.", "r²SCAN puts the filled 5f levels of neptunium too high and the empty ones too low, so the real gap may be much wider than r²SCAN's, as it was by 1.5 to 2 eV in our tests of three dioxides.", "With spin–orbit coupling a gap in r²SCAN+rVV10 is usually too narrow, so it needn't be nearer the real one than the gap without.", "r²SCAN+rVV10 can choose the wrong magnetic order, or give one to a crystal that really has none."], "caution": "Some of these results are doubtful; see the notes after them.", "values": {"refractive_index_at_long_wavelengths": 1.81, "electronic_permittivity": 3.28, "refractive_index_at_589_nm": 1.86, "refractive_index_at_589_nm_by_polarisation": {"at 23° from a": 1.84, "at 55° from c": 1.86, "along b": 1.88}, "birefringence_at_long_wavelengths": 0.036, "birefringence_at_589_nm": 0.042, "abbe_number": 24, "onset_of_direct_absorption_at_1_per_μm_eV": 3.62, "onset_above_band_gap_eV": 0.29, "onset_of_direct_absorption_at_10_per_μm_eV": 4.41, "direct_absorption_at_589_nm_per_μm": 0, "efficiency_of_an_ideal_solar_cell_0.5_μm_thick_by_direct_absorption_percent": 0.6}, "structure": {"cell": {"a": 7.6, "b": 8.713, "c": 13.258, "beta": 121.63}, "sites": [["Rb", "4e", 0.2036, 0.0956, 0.7504], ["In", "2a", 0, 0, 0], ["Np", "2d", 0.5, 0, 0.5], ["Br", "4e", 0.1323, 0.1687, 0.4467], ["Br", "4e", 0.2825, 0.7091, 0.4372], ["Br", "4e", 0.392, 0.0493, 0.2592]], "relaxed_in": "r²SCAN+rVV10", "starting_structure": "a calculated one from the Alexandria database"}, "ground_state": {"method": "r²SCAN+rVV10", "program": "dft", "energy_above_hull_meV_per_atom": 52, "magnetic_order": "ferromagnetic", "kind_of_order_is_decided_in_this_method": false}, "notes_on_the_results": {"notes": ["Every transition is moved up by 1.60 eV, which makes the least direct gap 3.42 eV, as in HSE06. The band gap in HSE06 is 3.33 eV, and without phonons nothing is absorbed between the two.", "The transition across r²SCAN+rVV10's least direct gap, at the zone-boundary point k = (0, 0.5, 0.5), is forbidden or nearly so: its Kane energy 2|p|²/m is under 0.01 eV. The first transition at that point whose mean Kane energy is 1 eV or more lies 0.93 eV higher.", "Some polarisation reaches 1 per μm at 3.61 eV, but from 3.81 to 4.12 eV none does, and only at 4.23 eV do they all. The first polarisation lies along b and the last perpendicular to the ab plane, 90° apart. In between, the strongest absorption falls back to 0.00 per μm, at 4.00 eV.", "Up to 10 eV, the mean ε₂, smoothed by 0.1 eV, has peaks of 1.5 at 4.7 eV, 2.7 at 5.8 eV and 4.5 at 7.5 eV.", "A weaker band lies below the main absorption, and the onset at 1 per μm may be either's.", "The remaining notes are on the crystal's structure and ground state.", "The magnetic order is undecided, since the lowest states are too close to rank with confidence. The spins lie 7.6 Å or more apart and hardly couple, so they would be paramagnetic at all but the lowest temperatures."]}, "run_times": {"this_property": ["HSE06 single point with band energies, 2 runs (20 atoms, 12 k-points, bands at 6 k-points, spin-polarised): 6.0 to 7.3 min each on 32 vCPUs (AMD EPYC).", "PBEsol+U single point, 2 runs (20 atoms, 4 k-points, spin-polarised): 25 to 68 s each on 4 vCPUs (Intel Xeon).", "PBEsol+U single point (20 atoms, 4 k-points, spin-polarised): 2.1 min on 16 vCPUs (Intel Xeon).", "PBEsol+U search for the lowest filling of the orbitals (20 atoms, 4 k-points, spin-polarised, light settings): 6.3 min on 4 vCPUs (Intel Xeon).", "r²SCAN+rVV10 single point with independent-particle optics, 2 runs (20 atoms, 60 k-points, spin-polarised): 17 min (1 k-point for the optics, 66 empty bands) and 34 min (150 empty bands, k·p interpolation between the k-points) on 16 vCPUs (Intel Xeon).", "Together these used 22 vCPU-hours."]}}